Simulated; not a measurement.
{"formula": "Ta2Co2RuIrZn2", "space_group": "P-4m2", "property": "Mössbauer parameters", "of": {"nucleus": "193Ir"}, "method": {"name": "r²SCAN", "program": "dft", "known_error": "These runs use the DFT code's usual PAW data, as the ground state did."}, "notes": ["The hyperfine field rests on the calculated magnetic order, leaves out its orbital and dipolar parts, which can be as large, and isn't given as a value. It has hardly been tested at this nucleus, and may be several times off.", "Spin–orbit coupling is left out, which can move the gradients at and beside Ta and Ir. In our tests it moved some heavy elements' by next to nothing, and Bi's in Bi₂Se₃ by over half.", "The gradients are those of the magnetic state, whose order, uneven filling of the orbitals or slight distortion can give a site a gradient or an asymmetry that the structure's symmetry forbids.", "The remaining notes are on the crystal's structure and ground state.", "r²SCAN puts the magnetic metals Cr, Fe and Co too low in energy beside many of their compounds, so one that has been made can seem unstable, most of all where that element is among its competing phases.", "r²SCAN can give a metal moments that are too large, or that the real one lacks, and can choose the wrong order."], "caution": "Some of these results are doubtful; see the notes after them.", "structure": {"cell": {"a": 4.29, "c": 6.04}, "sites": [["Ta", "2g", 0, 0.5, 0.2479], ["Co", "1a", 0, 0, 0], ["Co", "1c", 0.5, 0.5, 0.5], ["Ru", "1b", 0.5, 0.5, 0], ["Ir", "1d", 0, 0, 0.5], ["Zn", "2g", 0, 0.5, 0.7523]], "relaxed_in": "r²SCAN", "starting_structure": "a calculated one from the Open Quantum Materials Database"}, "values": {"sites": {"Ir": {"isomer_shift_mm_per_s": 1.2, "quadrupole_splitting_mm_per_s": -0.14, "contact_hyperfine_field_T": null}}}, "ground_state": {"method": "r²SCAN", "program": "dft", "energy_above_hull_meV_per_atom": 36, "magnetic_order": "ferrimagnetic", "kind_of_order_is_decided_in_this_method": false}, "notes_on_the_results": {"notes": ["The parameters are for atoms at rest. Velocities are for the γ ray of 73 keV. The splitting has the sign of eQVzz, for the ground level's tabulated quadrupole moment Q of +751 mb (Stone, IAEA, INDC(NDS)-0833, 2021).", "At Ir, a coarser mesh of k-points changes the quadrupole splitting by 0.07 mm/s.", "So its gradient, in 10²¹ V/m², isn't given as a value: Vzz = −0.89 along c and η = 0.", "At Ir the calculation gives a contact hyperfine field of size 20.0 T.", "By Löwdin's projections in the DFT code, Ir's d orbitals hold 8.11 electrons, and dxy + dx²−y² − (dxz + dyz)/2 − dz² is −0.01, with z along the axis of Vzz. These counts move charge from anions to cations, so they compare only between sites with like neighbours, and to about 0.03 electron. A positive imbalance makes Vzz more positive, but uneven p orbitals, which aren't counted, often outweigh it.", "The isomer shift is against Ir metal, from the density at the nucleus by a straight line that is fitted to the measured shifts of 7 sites. So few sites make the known error itself unsure, and five of them are complex ions, which we calculated in salts of our own choice."]}, "run_times": {"this_property": ["r²SCAN single point with electric field gradients (8 atoms, 3,528 k-points, spin-polarised): 83 s on 16 vCPUs (Intel Xeon).", "r²SCAN single point with electric field gradients on a coarser k-mesh as a check (8 atoms, 1,694 k-points, spin-polarised): 4.3 min on 4 vCPUs (Intel Xeon).", "r²SCAN single point (8 atoms, 768 k-points, spin-polarised): 2.5 min on 4 vCPUs (AMD EPYC).", "Together these used 49 vCPU-minutes."]}}